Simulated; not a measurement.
{"formula": "SrAgPaS4", "space_group": "Imma", "property": "effective masses", "method": {"name": "r²SCAN+rVV10 without spin–orbit coupling or phonons, as the bare bands' conductivity masses, averaged over each edge's carriers at 300 K", "program": "The DFT code and BoltzTraP2 26.3.1"}, "notes": ["A carrier's mass is the harmonic mean over directions.", "The distance to the next band is the least at one k-point, among the states within 0.1 eV of the edge.", "Values are capped at 50 mₑ. A heavier mass is only rough, and the interpolation's noise can make it far too light.", "In reality an actinide's 5f bands are much changed by spin–orbit coupling and by correlation, which are left out, so the figures for any edge that is made of them are only a rough guide.", "Coordinates of k are in the reciprocal axes of the conventional cell.", "The remaining notes are on the crystal's structure and ground state.", "Few compounds of Pa have been made, so a missing competing phase is likelier than usual.", "r²SCAN+rVV10 puts Cu's and Ag's filled d levels too high, so such a compound's gap is typically 0.6 to 1.1 eV too narrow, and can close.", "With spin–orbit coupling a gap in r²SCAN+rVV10 is usually too narrow, so it needn't be nearer the real one than the gap without."], "caution": "Some of these results are doubtful; see the notes after them.", "values": {"electron_mass_mₑ": 8.1, "electron_masses_by_direction_mₑ": {"along a": 3.8, "along b": 12, "along c": "over 50"}, "electron_density_of_states_mass_mₑ": 13, "effective_density_of_conduction_states_at_300_K_per_cm3": 1.2e+21, "conduction_bottom_at": "zone-boundary point k = (0, 1, 0)", "distance_to_the_next_conduction_band_eV": 0.0, "hole_mass_mₑ": 1.1, "hole_masses_by_direction_mₑ": {"along a": 0.79, "along b": 0.93, "along c": 3.1}, "hole_density_of_states_mass_mₑ": 1.3, "effective_density_of_valence_states_at_300_K_per_cm3": 3.5e+19, "valence_top_at": "Γ", "distance_to_the_next_valence_band_eV": 0.54}, "structure": {"cell": {"a": 8.576, "b": 9.131, "c": 8.717}, "sites": [["Ag", "4a", 0, 0, 0], ["Sr", "4e", 0, 0.25, 0.6685], ["Pa", "4c", 0.25, 0.25, 0.25], ["S", "8h", 0, 0.071, 0.2969], ["S", "8i", 0.195, 0.25, 0.9615]], "relaxed_in": "r²SCAN+rVV10", "starting_structure": "a calculated one from the Alexandria database"}, "ground_state": {"method": "r²SCAN+rVV10", "program": "dft", "energy_above_hull_meV_per_atom": 27, "magnetic_order": "none"}, "notes_on_the_results": {"notes": ["The conduction band comes within 0.02 eV of its bottom at Γ too.", "Electrons, whose edge lies at the zone-boundary point k = (0, 1, 0): 3.80 mₑ along a, 11.6 along b and 53 along c, with a harmonic mean of 8.14. Their band comes within 0.02 eV of that edge at Γ, where the gap counts as direct. Their density-of-states mass, with all bands and valleys, is 12.9 mₑ. At the edge's own wavevector, the next band lies 0.12 eV higher. Among the states within 0.1 eV of the edge, that vertical distance falls to zero."], "on_the_method": {"known_error": "We have no test on bands as narrow as its electrons', whose masses depend strongly on the functional, and whose real carriers often hop as small polarons."}}, "run_times": {"this_property": ["r²SCAN+rVV10 single point with band energies, 5 runs (14 atoms, 4×4×4 k-mesh): from 10 s (bands at 38 k-points) to 27 s (bands at 320 k-points) on 16 vCPUs (Intel Xeon), summing to 84 s.", "r²SCAN+rVV10 single point with band energies (14 atoms, 4×4×4 k-mesh, bands at 1 k-point): 23 s on 4 vCPUs (Intel Xeon).", "BoltzTraP2, band interpolation and Boltzmann transport (14 atoms, 9 bands, 498 irreducible k-points): 6 s on 4 vCPUs (Intel Xeon).", "Together these used 24 vCPU-minutes."]}}